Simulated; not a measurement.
{"formula": "Mg3In5", "space_group": "I4/mmm", "property": "orbital make-up of the electronic states", "method": {"name": "r²SCAN, with Löwdin's projections of the states", "program": "our DFT code", "known_error": "In our tests on 61 crystals, our DFT code and VASP agreed within 0.05 eV on a centre and 1 point on a share nine times in ten, but another choice of orbitals often changes a share by 10 to 60% of itself, and typically moves a centre by 0.1 eV, or by 0.3 for an early metal's d and 0.7 for a metal's p."}, "notes": ["Our DFT code projects the states on free atoms' orbitals, made orthogonal by Löwdin's method, and our own script averages over energy, so counts and shares are approximate.", "A shell's centre is the mean energy of the middle 80% of its filled states, over all its element's atoms, and its marks are the means around their 10% and 90% points. Its count includes its share of the bonds, so a formally empty shell has one too.", "Energies are from the Fermi level, and states are counted down to −17 eV. A shell may have gaps between its marks, so its centre is a mean and needn't be a level. Weight in a distant band can pull a mark far out, and the centre too.", "Densities of states are of both spins, and are converged to about 5%, except beside narrow peaks and in dips. Those at the Fermi level are averaged over about 0.1 eV, so beside a steep edge they take in its tail.", "The rest of the states lies in shells that aren't named, such as most elements' outer s, or in no orbital, as between the atoms. Most metals' empty p shells aren't projected on, so their neighbours' counts and shares take in part of that weight.", "These states are calculated without spin–orbit coupling, which would split In 5p."], "caution": "The crystal's structure or ground state is in some doubt; see the notes after the results.", "values": {"filled_shells": {"In 5s": {"electrons_per_atom": 1.4, "centre_eV": -5.13, "lower_mark_eV": -8.6, "upper_mark_eV": -1.2}, "In 5p": {"electrons_per_atom": 2.4, "centre_eV": -3.26, "lower_mark_eV": -7.3, "upper_mark_eV": -0.6}}, "states_at_the_fermi_level_per_eV_per_atom": 0.36, "mean_states_per_eV_per_atom_in_ranges_from_the_fermi_level": {"−1.5 to 0 eV": 0.38, "−0.3 to 0 eV": 0.37, "0 to 0.3 eV": 0.37, "0 to 1.5 eV": 0.4}, "shares_at_the_fermi_level_percent": {"In 5p": 60, "In 5s": 20, "the rest": 21}, "states_at_the_fermi_level_per_eV_per_atom_of_its_element": {"In 5s": 0.11, "In 5p": 0.35}}, "structure": {"cell": {"a": 6.528, "c": 8.835}, "sites": [["Mg", "2a", 0, 0, 0], ["Mg", "4c", 0, 0.5, 0], ["In", "2b", 0, 0, 0.5], ["In", "8f", 0.25, 0.25, 0.25]], "relaxed_in": "r²SCAN", "starting_structure": "a calculated one, made by putting other elements into a structure from the Materials Project or the Crystallography Open Database and relaxing it with the learned potential PET-OMat"}, "ground_state": {"method": "r²SCAN", "program": "our DFT code", "energy_above_hull_meV_per_atom": 17, "magnetic_order": "none"}, "notes_on_the_results": {"notes": ["Within 1.5 eV of the Fermi level the density of states, per eV and atom and averaged over about 0.1 eV, is highest (0.45) at +1.10 eV. Within 1.5 eV of the Fermi level it is lowest (0.35) at −1.15 eV.", "The remaining notes are on the crystal's structure and ground state.", "Learned potentials relaxed some other structures of this formula and put them higher, and DFT didn't calculate them, so one may still be lower."]}, "run_times": {"this_property": ["Our DFT code, r²SCAN single point with density of states (8 atoms, 8×8×8 k-mesh, 14×14×14 k-mesh for the density of states): 15 s on 16 vCPUs (AMD EPYC)."]}}